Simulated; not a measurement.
{"formula": "BaMnRuAs2", "space_group": "I-4m2", "property": "Bader charges", "method": {"name": "r²SCAN, with Bader's analysis of the density", "program": "our DFT code", "known_error": "In our tests on over 100 crystals, our DFT code's and VASP's mean charges of an element differed by 0.01 e in the median, and by about 0.3 e at most, in perchlorates, where our DFT code's match a calculation with all the electrons."}, "notes": ["A Bader charge is not an oxidation state: in a salt it's usually smaller, and in an alloy it also counts how the atoms share the space.", "Our own script averages the atoms' charges, and gives any maximum of the density on a bond between two like atoms of a non-metal or metalloid to those atoms.", "Electrons between the atoms, as in an electride, count as an atom's unless the density has a maximum there.", "The remaining notes are on the crystal's structure and ground state.", "r²SCAN can give a metal moments that are too large, or that the real one lacks, and can choose the wrong order."], "caution": "The crystal's structure or ground state is in some doubt; see the notes after the results.", "structure": {"cell": {"a": 3.999, "c": 13.432}, "sites": [["Ba", "2a", 0, 0, 0], ["Mn", "2c", 0, 0.5, 0.25], ["Ru", "2d", 0, 0.5, 0.75], ["As", "4e", 0, 0, 0.3571]], "relaxed_in": "r²SCAN", "starting_structure": "a calculated one from the Open Quantum Materials Database"}, "values": {"mean_charges_e": {"Ba": 1.31, "Mn": 0.75, "Ru": -0.25, "As": -0.9}, "mean_basin_volumes_Å3": {"Ba": 26.3, "Mn": 12.3, "Ru": 19.5, "As": 24.6}}, "ground_state": {"method": "r²SCAN", "program": "our DFT code", "energy_above_hull_meV_per_atom": 119, "magnetic_order": "ferromagnetic", "kind_of_order_is_decided_in_this_method": false}, "notes_on_the_results": {"notes": ["The remaining notes are on the crystal's structure and ground state.", "The magnetic order is undecided, since the lowest states are too close to rank with confidence."]}, "run_times": {"this_property": ["Our DFT code, r²SCAN single point with Bader charges (5 atoms, 1,600 k-points, spin-polarised): 2.1 min on 4 vCPUs (AMD EPYC)."]}}